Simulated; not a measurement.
{"formula": "BeGeAsP", "space_group": "Cc", "property": "spontaneous polarisation and its reversal", "method": {"name": "r²SCAN, with a search for a non-polar structure from which the Berry phase could be followed, at 0 K", "program": "The DFT code, with our own scripts for that search", "known_error": "The error of these figures isn't known, since our tests against measurement counted no such run."}, "notes": ["Of six far references that were found, DFT was given only the two that a learned potential, PET-OMat, chose after relaxing each itself. No value here is the potential's.", "References were sought only in the crystal's primitive cell. An antipolar order that needs a larger cell wasn't tried, and could lie far lower, even below the crystal.", "The search can miss a real ferroelectric, as in our tests it did NaNO₂, which reverses by turning its groups."], "caution": "Some of these results are doubtful; see the notes after them.", "values": {"spontaneous_polarisation_μC_per_cm2": null, "switching_barrier_upper_bound_meV_per_atom": null, "polar_well_depth_upper_bound_meV_per_atom": null, "ideal_switching_field_upper_bound_MV_per_cm": null}, "structure": {"cell": {"a": 7.485, "b": 7.485, "c": 6.491, "beta": 125.17}, "sites": [["Be", "4a", 0, 0.1336, 0], ["Ge", "4a", 0.0134, 0.3802, 0.5], ["As", "4a", 0.1179, 0.1106, 0.7502], ["P", "4a", 0.1448, 0.3625, 0.2499]], "relaxed_in": "r²SCAN", "starting_structure": "a calculated one from the Open Quantum Materials Database"}, "ground_state": {"method": "r²SCAN", "program": "dft", "energy_above_hull_meV_per_atom": 3, "magnetic_order": "none"}, "notes_on_the_results": {"notes": ["This run failed a check, so its figures are only in these notes, as calculated, and aren't given as values. The non-polar structure that was found is so distant that, without a firm path to it, it says little of the polar well.", "No polarisation or barrier is given. The reference is a non-polar structure halfway to the reversed crystal, but it has no gap, or one under 0.15 eV, in r²SCAN (whose gaps are usually too narrow). Each atom is taken straight to a nearby place of its kind in the reversed copy, so routes on which a group turns far, and most on which layers slide, aren't tried.", "Relaxed with its symmetry held, the reference has space group P-1, and came out 563 meV per atom above the crystal.", "With its own axes and origin, it has a = 5.236 Å, b = 5.429 Å, c = 5.843 Å, alpha = 75.23°, beta = 74.15° and gamma = 67.49°, with Be at 1a (0, 0, 0), Be at 1d (0.5, 0, 0), Ge at 1b (0, 0, 0.5), Ge at 1g (0, 0.5, 0.5), As at 2i (0.4902, 0.8159, 0.673) and P at 2i (0.1334, 0.3367, 0.9004).", "Another reference, in space group Imma, lies 612 meV per atom above the crystal. It gives no polarisation, since it has no gap, or one under 0.15 eV, in r²SCAN (whose gaps are usually too narrow).", "The reference lies so high that it says little of how firmly the crystal is polar, and no depth is given for the polar well.", "The search found only far references, which take a large shear, or a shift of over 1.2 Å for some atom or 0.56 Å as a root mean square. A real crystal may well not switch by so long a route.", "The remaining notes are on the crystal's structure and ground state.", "At its size, the gap in r²SCAN is typically 20 to 40% too narrow, by our tests, and can be under half the real one."]}, "run_times": {"this_property": ["The learned potential PET-OMat, screening of polarisation-switching paths (8 atoms, 6 paths): 28 s on 4 vCPUs (AMD EPYC).", "r²SCAN relaxation, 6 runs (8 atoms): from 9 s (720 k-points, 5 steps) to 35 s (150 k-points, 26 steps) on 16 vCPUs (AMD EPYC), summing to 2.1 min.", "r²SCAN single point (8 atoms, 720 k-points): 14 s on 4 vCPUs (AMD EPYC).", "r²SCAN single point (8 atoms, 700 k-points): 13 s on 16 vCPUs (AMD EPYC).", "Together these used 41 vCPU-minutes."]}}